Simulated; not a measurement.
{"material": "LaScO₃/BaZr₀.₇₅Ti₀.₂₅O₃ on BaZr₀.₇₅Ti₀.₂₅O₃(001)", "family": "junctions of perovskite oxides", "design": {"substrate": "BaZr0.75Ti0.25O3", "face": "001", "first": "LaScO3", "second": "BaZr0.75Ti0.25O3"}, "junction": "LaScO₃/BaZr₀.₇₅Ti₀.₂₅O₃ on BaZr₀.₇₅Ti₀.₂₅O₃(001)", "structure": "perovskite", "substrate": "BaZr₀.₇₅Ti₀.₂₅O₃", "face": "(001)", "method": {"program": "dft", "version": "0.2.0 for most permittivities and relaxations of superlattices", "settings": "PAW at 520 eV. Each layer is relaxed in r²SCAN as a strained bulk crystal. Its band edges are those of a dielectric-dependent hybrid, which is PBE0 with its share of exact exchange set once to the inverse of the layer's electronic permittivity in r²SCAN. r²SCAN adds the shifts from a finer k-mesh and from spin–orbit coupling. The potentials at the atoms of an r²SCAN superlattice line up the two layers, whose middles are held while the interfaces relax, and the barriers are the mean of its two interfaces'."}, "check_against_measurements": {"summary": "The barrier for holes was compared with five measured junctions (Schafranek et al., 2011; Treske et al., 2015; Baniecki et al., 2017; Kim et al., 2019; Hoffmann et al., 2026), which are too few for a verdict. Two of the five are photoemission values that their authors think 0.3 and 0.4 eV too small, and two more junctions were left out since laboratories disagree. Its mean error was 0.58 eV in a value, more than the measured values' mean size of 0.34 eV, and 0.43 eV in a change between two junctions, which beats predicting no change (0.73 eV) only through one of the five. Two barriers calculated as 1.1 eV were measured as 0.16 and 0.30 eV, and one calculated as −0.54 eV as 0.15 eV. HSE06, which hadn't been chosen beforehand, did better on the same five, with 0.37 eV in a value and 0.16 eV in a change. The barrier for electrons did worse than predicting no change, with a mean error of 1.2 eV on six junctions, whose values were derived from valence offsets and gaps, or from tunnelling fits that their authors call underestimates (Kim et al., 2017 and 2019; Cho et al., 2021). Alloys and the gaps are unchecked.", "properties": {"barrier for holes": {"bar": "missed, with too few cases, an error in a change of 0.43 eV, against a bar of 0.35 and 0.73 for predicting no change, and an error in a value of 0.58 eV, against a bar of 0.17", "least_change_taken_as_resolved": "0.75 eV"}}, "failed": {"barrier for electrons": "an error in a change of 0.83 eV, against a bar of 0.13 and 0.27 for predicting no change"}}, "warnings": "An alloy is one small ordered cell, the interfaces are undoped, and the atoms don't vibrate. Whether a layer could be grown, or would relax its strain, separate or take another structure, is untested. Each bulk layer keeps a centre of inversion, so a ferroelectric is calculated unpolarised. The superlattice's free planes can polarise. In five junctions with a titanate, barring their moves in the plane changed the r²SCAN line-up by up to 0.05 eV. Relaxed in the DFT code's r²SCAN, eleven alloys' lattice constants lay from 0.1% below to 0.8% above the interpolated ones, so an alloy's strains can be out by that much. Two B cations in equal amounts are in rock-salt order, whose gap may be far from a random alloy's. The layers share an AO plane at one interface and a BO₂ plane at the other, and the barriers are the mean of the two. Those planes leave no charge even where the cations' valences differ, so any electron gas is left out.", "definitions": "The barrier for electrons is the second layer's conduction edge less the first's, and that for holes is the first's valence edge less the second's. Of the four methods, the last is the result, and the only one that the check against measurements speaks of. The substrate only sets the lattice in the plane. Strain is positive under tension, against a lattice that in an alloy is interpolated linearly between calculated ones.", "barriers_from_the_first_layer_into_the_second_eV": {"r²SCAN": {"electrons": -1.544, "holes": 0.091}, "HSE06": {"electrons": -1.832, "holes": 0.125}, "dielectric-dependent hybrid": {"electrons": -1.823, "holes": 0.087}, "that hybrid with spin–orbit coupling": {"electrons": -1.83, "holes": 0.091}}, "calculated_alignment": "between straddling and staggered, as one barrier is under 0.1 eV", "layers": [{"material": "LaScO₃", "is_an_ordered_model_of_an_alloy": false, "strains_along_the_cell_vectors_in_the_plane_percent": [2.42, 2.42], "principal_strains_in_the_plane_percent": [2.42, 2.42], "strain_along_the_growth_percent": -1.92, "mean_bonds_A": {"Sc–O": 2.129}, "mean_B_O_B_angles_degrees": {"in the plane": 149.8, "across the plane": 144.7}, "electronic_permittivity_r2scan": 4.63, "share_of_exact_exchange": 0.216, "orbitals_of_the_edges_r2scan": {"valence": {"O 2p": 0.976, "La 5p": 0.006, "La 5d": 0.009}, "conduction": {"O 2p": 0.02, "Sc 3d": 0.63, "La 5d": 0.094, "La 4f": 0.256}}, "gap_eV": {"r²SCAN": 4.27, "HSE06": 5.599, "dielectric-dependent hybrid": 5.997, "that hybrid with spin–orbit coupling": 5.994}, "structure_before_relaxing_A": {"symbols": ["O", "O", "O", "O", "O", "O", "O", "O", "O", "O", "O", "O", "Sc", "Sc", "Sc", "Sc", "La", "La", "La", "La"], "cell": [[5.872, 0.0, 0.0], [0.0, 5.872, 0.0], [0.0, 0.0, 7.991305]], "positions": [[1.3212, 1.6148, -0.1998], [4.2572, 1.3212, 0.1998], [1.6148, 4.5508, -0.1998], [4.5508, 4.2572, 0.1998], [0.293575, 0.0, 1.997826], [2.642425, 2.936, 1.997826], [1.3212, 1.6148, 4.195452], [4.2572, 1.3212, 3.795853], [1.6148, 4.5508, 4.195452], [4.5508, 4.2572, 3.795853], [-0.293575, 0.0, 5.993479], [3.229575, 2.936, 5.993479], [0.0, 0.0, 0.0], [2.936, 2.936, 0.0], [0.0, 0.0, 3.995653], [2.936, 2.936, 3.995653], [2.936, 0.0, 1.997826], [0.0, 2.936, 1.997826], [2.936, 0.0, 5.993479], [0.0, 2.936, 5.993479]]}, "structure_after_relaxing_A": {"symbols": ["O", "O", "O", "O", "O", "O", "O", "O", "O", "O", "O", "O", "Sc", "Sc", "Sc", "Sc", "La", "La", "La", "La"], "cell": [[5.872, 0.0, 0.0], [0.0, 5.872, 0.0], [0.0, 0.0, 7.951111]], "positions": [[1.206184, 1.743198, 7.538698], [4.142184, 1.192802, 0.412413], [1.729816, 4.679198, 7.538698], [4.665816, 4.128802, 0.412413], [0.597382, 0.210256, 1.987778], [2.338618, 3.146256, 1.987778], [1.206184, 1.743198, 4.387968], [4.142184, 1.192802, 3.563143], [1.729816, 4.679198, 4.387968], [4.665816, 4.128802, 3.563143], [5.274618, -0.210256, 5.963333], [3.533382, 2.725744, 5.963333], [-0.0, 0.0, 0.0], [2.936, 2.936, 0.0], [0.0, 0.0, 3.975556], [2.936, 2.936, 3.975556], [2.978938, -0.252733, 1.987778], [-0.042938, 2.683267, 1.987778], [2.893062, 0.252733, 5.963333], [0.042938, 3.188733, 5.963333]]}}, {"material": "BaZr₀.₇₅Ti₀.₂₅O₃", "is_an_ordered_model_of_an_alloy": true, "strains_along_the_cell_vectors_in_the_plane_percent": [0.0, 0.0], "principal_strains_in_the_plane_percent": [0.0, 0.0], "strain_along_the_growth_percent": 0.04, "mean_bonds_A": {"Zr–O": 2.1, "Ti–O": 2.008}, "mean_B_O_B_angles_degrees": {"in the plane": 177.9, "across the plane": 180.0}, "electronic_permittivity_r2scan": 4.79, "share_of_exact_exchange": 0.209, "orbitals_of_the_edges_r2scan": {"valence": {"O 2p": 0.998}, "conduction": {"O 2p": 0.011, "Zr 4d": 0.286, "Ti 3d": 0.7}}, "gap_eV": {"r²SCAN": 2.817, "HSE06": 3.893, "dielectric-dependent hybrid": 4.261, "that hybrid with spin–orbit coupling": 4.255}, "structure_before_relaxing_A": {"symbols": ["O", "O", "O", "O", "O", "O", "O", "O", "O", "O", "O", "O", "Zr", "Zr", "Zr", "Ti", "Ba", "Ba", "Ba", "Ba"], "cell": [[5.872, 0.0, 0.0], [0.0, 5.872, 0.0], [0.0, 0.0, 8.305]], "positions": [[1.3212, 1.6148, -0.207607], [4.2572, 1.3212, 0.207607], [1.6148, 4.5508, -0.207607], [4.5508, 4.2572, 0.207607], [0.293626, 0.0, 2.07625], [2.642374, 2.936, 2.07625], [1.3212, 1.6148, 4.360107], [4.2572, 1.3212, 3.944893], [1.6148, 4.5508, 4.360107], [4.5508, 4.2572, 3.944893], [-0.293626, 0.0, 6.22875], [3.229626, 2.936, 6.22875], [0.0, 0.0, 0.0], [2.936, 2.936, 0.0], [0.0, 0.0, 4.1525], [2.936, 2.936, 4.1525], [2.936, 0.0, 2.07625], [0.0, 2.936, 2.07625], [2.936, 0.0, 6.22875], [0.0, 2.936, 6.22875]]}, "structure_after_relaxing_A": {"symbols": ["O", "O", "O", "O", "O", "O", "O", "O", "O", "O", "O", "O", "Zr", "Zr", "Zr", "Ti", "Ba", "Ba", "Ba", "Ba"], "cell": [[5.872, 0.0, 0.0], [0.0, 5.872, 0.0], [-4.1e-05, -5.2e-05, 8.307909]], "positions": [[1.423953, 1.517184, 8.307397], [4.354761, 1.423989, 0.000397], [1.517198, 4.447959, 8.307513], [4.448006, 4.354764, 0.000512], [0.000598, 7.2e-05, 2.091079], [2.935438, 2.935915, 2.16014], [1.517844, 1.503523, 4.154386], [4.368435, 1.517839, 4.15362], [1.503524, 4.35411, 4.154289], [4.354115, 4.368425, 4.153524], [5.871361, -0.000124, 6.21683], [2.936521, 2.936033, 6.147769], [-0.0, -0.0, 0.0], [2.936, 2.936, 0.0], [-2.1e-05, -2.6e-05, 4.153955], [2.935979, 2.935974, 4.153955], [2.935975, -2.7e-05, 2.122803], [-4e-06, 2.935968, 2.122812], [2.935984, -2.5e-05, 6.185106], [-3.7e-05, 2.93598, 6.185097]]}}], "superlattice": {"thicknesses_A": {"BaZr₀.₇₅Ti₀.₂₅O₃": 22.8, "LaScO₃": 25.8}, "atoms_held": [1, 3, 6, 8, 11, 14, 17, 20, 23, 26, 29, 31, 34, 36, 39, 42, 45, 48, 51, 53, 56, 59, 63, 66, 70, 73, 76, 79, 82, 85, 89, 92, 95, 98, 102, 105, 108, 111, 115, 118], "structure_before_relaxing_A": {"symbols": ["O", "O", "O", "O", "O", "O", "O", "O", "O", "O", "O", "O", "O", "O", "O", "O", "O", "O", "O", "O", "O", "O", "O", "O", "O", "O", "O", "O", "O", "O", "O", "O", "O", "Zr", "Zr", "Zr", "Zr", "Zr", "Zr", "Zr", "Zr", "Ti", "Ti", "Ti", "Ba", "Ba", "Ba", "Ba", "Ba", "Ba", "Ba", "Ba", "Ba", "Ba", "Ba", "O", "O", "O", "O", "O", "O", "O", "O", "O", "O", "O", "O", "O", "O", "O", "O", "O", "O", "O", "O", "O", "O", "O", "O", "O", "O", "O", "O", "O", "O", "O", "O", "O", "O", "O", "O", "O", "O", "O", "Sc", "Sc", "Sc", "Sc", "Sc", "Sc", "Sc", "Sc", "Sc", "Sc", "Sc", "Sc", "Sc", "La", "La", "La", "La", "La", "La", "La", "La", "La", "La", "La", "La", "La"], "cell": [[5.872, 0.0, 0.0], [0.0, 5.872, 0.0], [-0.000113, -0.000143, 48.68786]], "positions": [[1.423881, 1.517093, 48.687348], [1.423953, 1.517184, 8.307397], [1.423912, 1.517132, 16.615306], [4.35472, 1.423937, 8.308306], [4.354679, 1.423885, 16.616215], [1.517126, 4.447868, 48.687464], [1.517198, 4.447959, 8.307513], [1.517157, 4.447907, 16.615422], [4.447965, 4.354712, 8.308421], [4.447924, 4.35466, 16.61633], [0.000598, 7.2e-05, 2.091079], [0.000557, 2e-05, 10.398988], [0.000516, -3.2e-05, 18.706897], [2.935438, 2.935915, 2.16014], [2.935397, 2.935863, 10.468049], [2.935356, 2.935811, 18.775958], [1.517844, 1.503523, 4.154386], [1.517803, 1.503471, 12.462295], [1.517762, 1.503419, 20.770204], [4.368435, 1.517839, 4.15362], [4.368394, 1.517787, 12.461529], [4.368353, 1.517735, 20.769438], [1.503524, 4.35411, 4.154289], [1.503483, 4.354058, 12.462198], [1.503442, 4.354006, 20.770107], [4.354115, 4.368425, 4.153524], [4.354074, 4.368373, 12.461433], [4.354033, 4.368321, 20.769342], [5.871361, 5.871876, 6.21683], [5.87132, 5.871824, 14.524739], [2.936521, 2.936033, 6.147769], [2.93648, 2.935981, 14.455678], [2.936439, 2.935929, 22.763587], [0.0, -0.0, -0.0], [5.871959, 5.871948, 8.307909], [5.871918, 5.871896, 16.615818], [2.935959, 2.935948, 8.307909], [2.935918, 2.935896, 16.615818], [5.871979, 5.871974, 4.153955], [5.871938, 5.871922, 12.461864], [5.871897, 5.87187, 20.769773], [2.935979, 2.935974, 4.153955], [2.935938, 2.935922, 12.461864], [2.935897, 2.93587, 20.769773], [2.935975, 5.871973, 2.122803], [2.935934, 5.871921, 10.430712], [2.935893, 5.871869, 18.738621], [-4e-06, 2.935968, 2.122812], [5.871955, 2.935916, 10.430721], [5.871914, 2.935864, 18.73863], [2.935984, 5.871975, 6.185106], [2.935943, 5.871923, 14.493015], [5.871963, 2.93598, 6.185097], [5.871922, 2.935928, 14.493006], [5.871881, 2.935876, 22.800915], [1.206071, 1.743055, 24.422114], [1.206071, 1.743055, 32.373225], [1.206071, 1.743055, 40.324336], [4.142071, 1.192659, 25.24694], [4.142071, 1.192659, 33.198051], [4.142071, 1.192659, 41.149162], [4.142184, 1.192802, 0.412413], [1.729703, 4.679055, 24.422114], [1.729703, 4.679055, 32.373225], [1.729703, 4.679055, 40.324336], [4.665703, 4.128659, 25.24694], [4.665703, 4.128659, 33.198051], [4.665703, 4.128659, 41.149162], [4.665816, 4.128802, 0.412413], [0.597269, 0.210113, 26.822305], [0.597269, 0.210113, 34.773416], [0.597269, 0.210113, 42.724527], [2.338505, 3.146113, 26.822305], [2.338505, 3.146113, 34.773416], [2.338505, 3.146113, 42.724527], [1.206071, 1.743055, 29.222495], [1.206071, 1.743055, 37.173606], [1.206071, 1.743055, 45.124717], [4.142071, 1.192659, 28.39767], [4.142071, 1.192659, 36.348781], [4.142071, 1.192659, 44.299892], [1.729703, 4.679055, 29.222495], [1.729703, 4.679055, 37.173606], [1.729703, 4.679055, 45.124717], [4.665703, 4.128659, 28.39767], [4.665703, 4.128659, 36.348781], [4.665703, 4.128659, 44.299892], [5.274505, 5.661601, 22.846749], [5.274505, 5.661601, 30.79786], [5.274505, 5.661601, 38.748971], [5.274505, 5.661601, 46.700082], [3.533269, 2.725601, 30.79786], [3.533269, 2.725601, 38.748971], [3.533269, 2.725601, 46.700082], [5.871887, 5.871857, 24.834527], [5.871887, 5.871857, 32.785638], [5.871887, 5.871857, 40.736749], [2.935887, 2.935857, 24.834527], [2.935887, 2.935857, 32.785638], [2.935887, 2.935857, 40.736749], [2.936, 2.936, -0.0], [5.871887, 5.871857, 28.810083], [5.871887, 5.871857, 36.761194], [5.871887, 5.871857, 44.712305], [2.935887, 2.935857, 28.810083], [2.935887, 2.935857, 36.761194], [2.935887, 2.935857, 44.712305], [2.978825, 5.619124, 26.822305], [2.978825, 5.619124, 34.773416], [2.978825, 5.619124, 42.724527], [5.828949, 2.683124, 26.822305], [5.828949, 2.683124, 34.773416], [5.828949, 2.683124, 42.724527], [2.892949, 0.25259, 22.846749], [2.892949, 0.25259, 30.79786], [2.892949, 0.25259, 38.748971], [2.892949, 0.25259, 46.700082], [0.042825, 3.18859, 30.79786], [0.042825, 3.18859, 38.748971], [0.042825, 3.18859, 46.700082]]}, "structure_after_relaxing_A": {"symbols": ["O", "O", "O", "O", "O", "O", "O", "O", "O", "O", "O", "O", "O", "O", "O", "O", "O", "O", "O", "O", "O", "O", "O", "O", "O", "O", "O", "O", "O", "O", "O", "O", "O", "Zr", "Zr", "Zr", "Zr", "Zr", "Zr", "Zr", "Zr", "Ti", "Ti", "Ti", "Ba", "Ba", "Ba", "Ba", "Ba", "Ba", "Ba", "Ba", "Ba", "Ba", "Ba", "O", "O", "O", "O", "O", "O", "O", "O", "O", "O", "O", "O", "O", "O", "O", "O", "O", "O", "O", "O", "O", "O", "O", "O", "O", "O", "O", "O", "O", "O", "O", "O", "O", "O", "O", "O", "O", "O", "O", "Sc", "Sc", "Sc", "Sc", "Sc", "Sc", "Sc", "Sc", "Sc", "Sc", "Sc", "Sc", "Sc", "La", "La", "La", "La", "La", "La", "La", "La", "La", "La", "La", "La", "La"], "cell": [[5.872, 0.0, 0.0], [0.0, 5.872, 0.0], [-0.000113, -0.000143, 48.68786]], "positions": [[1.271142, 1.65257, 48.316994], [1.423953, 1.517184, 8.307397], [1.456309, 1.479035, 16.588493], [4.35472, 1.423937, 8.308306], [4.392683, 1.461806, 16.66713], [1.642238, 4.608209, 48.319942], [1.517198, 4.447959, 8.307513], [1.475239, 4.407986, 16.575305], [4.447965, 4.354712, 8.308421], [4.409749, 4.389771, 16.661916], [0.192524, 0.014727, 2.075221], [0.000557, 2e-05, 10.398988], [0.097666, -0.0348, 18.723824], [2.808242, 2.948981, 2.194293], [2.935397, 2.935863, 10.468049], [2.814666, 2.919525, 18.779355], [1.548336, 1.489619, 4.215115], [1.517803, 1.503471, 12.462295], [1.529014, 1.416856, 20.966139], [4.398834, 1.500123, 4.105515], [4.368394, 1.517787, 12.461529], [4.367678, 1.466035, 20.643583], [1.505436, 4.332219, 4.217847], [1.503483, 4.354058, 12.462198], [1.563077, 4.375784, 20.941864], [4.38109, 4.381868, 4.106713], [4.354074, 4.368373, 12.461433], [4.357202, 4.324984, 20.652733], [5.862249, 5.874214, 6.216512], [5.87132, 5.871824, 14.524739], [2.976482, 2.934126, 6.162312], [2.93648, 2.935981, 14.455678], [3.191727, 2.785526, 22.686513], [-0.047635, 0.034155, 0.012469], [5.871959, 5.871948, 8.307909], [5.87902, 5.869953, 16.62271], [2.935959, 2.935948, 8.307909], [2.926586, 2.938174, 16.622535], [5.845914, 5.85752, 4.163862], [5.871938, 5.871922, 12.461864], [5.876405, 5.923254, 20.798094], [2.861245, 2.918073, 4.135937], [2.935938, 2.935922, 12.461864], [3.001879, 3.034904, 20.788668], [2.936483, 5.842779, 2.169368], [2.935934, 5.871921, 10.430712], [2.939052, 5.902456, 18.738143], [-0.029831, 2.915317, 2.168885], [5.871955, 2.935916, 10.430721], [5.882593, 2.944613, 18.721284], [2.930675, 5.86473, 6.198614], [2.935943, 5.871923, 14.493015], [5.845364, 2.928703, 6.19663], [5.871922, 2.935928, 14.493006], [5.908858, 3.01376, 22.808453], [1.371442, 1.630938, 24.542876], [1.206071, 1.743055, 32.373225], [1.209227, 1.743042, 40.32071], [4.227546, 1.244185, 25.119413], [4.142071, 1.192659, 33.198051], [4.148407, 1.202697, 41.154461], [4.171326, 1.22731, 0.168793], [1.858086, 4.744702, 24.436906], [1.729703, 4.679055, 32.373225], [1.725297, 4.678582, 40.319953], [4.684443, 4.164014, 25.232934], [4.665703, 4.128659, 33.198051], [4.658991, 4.139553, 41.15603], [4.652055, 4.169608, 0.166869], [0.600251, 0.178744, 26.828178], [0.597269, 0.210113, 34.773416], [0.603706, 0.217637, 42.715636], [2.359544, 3.179213, 26.802695], [2.338505, 3.146113, 34.773416], [2.332946, 3.153653, 42.721108], [1.214853, 1.750152, 29.203613], [1.206071, 1.743055, 37.173606], [1.194985, 1.753067, 45.125493], [4.160516, 1.210902, 28.348206], [4.142071, 1.192659, 36.348781], [4.134471, 1.19011, 44.311046], [1.733954, 4.677685, 29.232043], [1.729703, 4.679055, 37.173606], [1.742304, 4.699873, 45.11636], [4.682059, 4.128245, 28.391788], [4.665703, 4.128659, 36.348781], [4.68047, 4.122084, 44.315106], [5.414489, 5.827899, 22.805263], [5.273102, 5.669178, 30.79332], [5.274505, 5.661601, 38.748971], [5.32141, 5.700203, 46.668529], [3.537884, 2.722468, 30.789508], [3.533269, 2.725601, 38.748971], [3.478853, 2.752763, 46.688243], [5.962302, 5.841416, 24.838126], [5.871887, 5.871857, 32.785638], [5.872969, 5.876384, 40.730465], [2.93839, 2.954209, 24.82428], [2.935887, 2.935857, 32.785638], [2.933437, 2.940251, 40.735069], [2.983088, 2.977758, 0.033928], [5.88039, 5.870424, 28.801912], [5.871887, 5.871857, 36.761194], [5.889351, 5.870453, 44.687177], [2.949201, 2.955473, 28.796631], [2.935887, 2.935857, 36.761194], [2.919958, 2.945509, 44.712702], [3.006198, 5.653324, 26.752167], [2.978825, 5.619124, 34.773416], [2.984247, 5.623585, 42.725667], [5.845252, 2.682529, 26.810649], [5.828949, 2.683124, 34.773416], [5.823558, 2.687039, 42.723326], [2.976185, 0.275951, 22.85497], [2.891744, 0.256485, 30.789684], [2.892949, 0.25259, 38.748971], [2.900889, 0.270958, 46.711041], [0.050647, 3.19077, 30.786295], [0.042825, 3.18859, 38.748971], [0.005145, 3.16929, 46.710078]]}}, "run_times": ["r²SCAN relaxation of a strained layer in the DFT code, 4 runs (20 atoms): 45 to 64 s each on 16 vCPUs (AMD EPYC, Intel Xeon).", "r²SCAN bands and permittivity of a strained layer in the DFT code, 2 runs (20 atoms): 88 to 130 s each on 16 vCPUs (AMD EPYC, Intel Xeon).", "r²SCAN, HSE06, dielectric-dependent hybrid and spin–orbit levels of a strained layer in the DFT code, 2 runs (20 atoms): 221 to 324 s each on 16 vCPUs (Intel Xeon).", "r²SCAN relaxation of the superlattice (120 atoms): 434 s on 16 vCPUs (Intel Xeon)."]}